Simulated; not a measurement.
{"formula": "Ni2Ga2Si", "space_group": "P-3m1", "property": "orbital make-up of the electronic states", "method": {"name": "r²SCAN, with Löwdin's projections of the states", "program": "our DFT code", "known_error": "In our tests on 61 crystals, our DFT code and VASP agreed within 0.05 eV on a centre and 1 point on a share nine times in ten, but another choice of orbitals often changes a share by 10 to 60% of itself, and typically moves a centre by 0.1 eV, or by 0.3 for an early metal's d and 0.7 for a metal's p."}, "notes": ["Our DFT code projects the states on free atoms' orbitals, made orthogonal by Löwdin's method, and our own script averages over energy, so counts and shares are approximate.", "A shell's centre is the mean energy of the middle 80% of its filled states, over all its element's atoms, and its marks are the means around their 10% and 90% points. Its count includes its share of the bonds, so a formally empty shell has one too.", "Energies are from the Fermi level, and states are counted down to −12 eV, or −17 for Ga 4s, Ga 4p and Si 3p. A shell may have gaps between its marks, so its centre is a mean and needn't be a level. Weight in a distant band can pull a mark far out, and the centre too.", "Densities of states are of both spins, and are converged to about 5%, except beside narrow peaks and in dips. Those at the Fermi level are averaged over about 0.1 eV, so beside a steep edge they take in its tail.", "The rest of the states lies in shells that aren't named, such as most elements' outer s, or in no orbital, as between the atoms. Most metals' empty p shells aren't projected on, so their neighbours' counts and shares take in part of that weight."], "structure": {"cell": {"a": 3.92, "c": 4.888}, "sites": [["Ni", "2d", "1/3", "2/3", 0.1392], ["Ga", "2d", "1/3", "2/3", 0.6381], ["Si", "1a", 0, 0, 0]], "relaxed_in": "r²SCAN", "starting_structure": "a calculated one from the Alexandria database"}, "values": {"filled_shells": {"Ni 3d": {"electrons_per_atom": 8.9, "centre_eV": -2.96, "lower_mark_eV": -4.9, "upper_mark_eV": -1.6}, "Ga 4s": {"electrons_per_atom": 1.0, "centre_eV": -7.89, "lower_mark_eV": -11.3, "upper_mark_eV": -3.9}, "Ga 4p": {"electrons_per_atom": 2.3, "centre_eV": -4.89, "lower_mark_eV": -10.2, "upper_mark_eV": -1.4}, "Si 3p": {"electrons_per_atom": 2.8, "centre_eV": -5.05, "lower_mark_eV": -9.0, "upper_mark_eV": -1.5}}, "states_at_the_fermi_level_per_eV_per_atom": 0.24, "mean_states_per_eV_per_atom_in_ranges_from_the_fermi_level": {"−1.5 to 0 eV": 0.3, "−0.3 to 0 eV": 0.24, "0 to 0.3 eV": 0.25, "0 to 1.5 eV": 0.3}, "shares_at_the_fermi_level_percent": {"Ni 3d": 45, "Ga 4p": 23, "Si 3p": 19, "Ga 4s": 6, "the rest": 8}, "states_at_the_fermi_level_per_eV_per_atom_of_its_element": {"Ni 3d": 0.26, "Ga 4s": 0.034, "Ga 4p": 0.13, "Si 3p": 0.23}}, "ground_state": {"method": "r²SCAN", "program": "our DFT code", "energy_above_hull_meV_per_atom": 22, "magnetic_order": "none"}, "notes_on_the_results": {"notes": ["Within 1.5 eV of the Fermi level the density of states, per eV and atom and averaged over about 0.1 eV, is highest (0.66) at the lower end of that range. Within 1.5 eV of the Fermi level it is lowest (0.23) at −0.80 eV."]}, "run_times": {"this_property": ["Our DFT code, r²SCAN single point with density of states (5 atoms, 847 k-points, 5,054-point k-mesh for the density of states): 28 s on 4 vCPUs (AMD EPYC)."]}}